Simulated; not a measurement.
{"reaction": "Sb(NMe2)3 → SbH(NMe2)2 + MeN=CH2", "what": "β-Hydride elimination from NMe2 in tris(dimethylamido)antimony, in the gas", "ligands": {"NMe2": "dimethylamido"}, "about": "Each species is calculated as one uncharged molecule in vacuum, in its lowest form found, whatever its form in a real solid, liquid or vapour. Molecules are chosen to fill series, and some have never been made.", "series": ["β-Hydride elimination from NMe2 in M(NMe2)3, in the gas", "β-Hydride elimination from X in SbX3, in the gas"], "method": {"program": "Our DFT code, in Gaussian basis sets, with all electrons and scalar relativity (X2C).", "structures": "Shapes, conformers and spins were searched with the learned potential OrbMol-v2. The lowest few of each spin were then relaxed in PBE0-D3(BJ), which also gave the harmonic vibrations. That used x2c-TZVPPall on C and H, and the energies' basis on other atoms.", "energies": "Single points on those structures, each with a search for lower electronic states, in x2c-TZVPPall (quadruple zeta from K on) with added diffuse functions, and with no counterpoise correction. Open shells are unrestricted, and so is a singlet where that lowers it. Each species has the spin that is lowest in ωB97M-V, which is the main method. ωB97M(2) is a double hybrid.", "CCSD(T)": "On restricted Hartree–Fock orbitals, in x2c-TZVPPall, plus MP2's change on going to x2c-QZVPPall with added diffuse functions. Hf to Hg instead have cc-pwCVTZ-PP and cc-pwCVQZ-PP, with core potentials. The valence is correlated, with any shells just under it, and the rest is frozen. It isn't extrapolated to a complete basis.", "ωB97M-V in PySCF": "A repeat in a second code, PySCF, on the same structures, in def2-TZVPPD, which has core potentials beyond Kr and otherwise no relativity.", "thermal_terms": "An ideal gas at 1 bar, of rigid rotors with PBE0-D3(BJ)'s unscaled harmonic vibrations. The entropy of modes under about 100 cm⁻¹ is damped by Grimme's formula. Only one conformer counts, so entropies and free energies of floppy molecules are rough. All the methods share these terms, and the spin–orbit shift.", "charges_and_bond_orders": "Intrinsic charges and spin populations come from our DFT code's own form of intrinsic atomic orbitals, and bond orders are Wiberg–Mayer indices in similar orbitals.", "spin_orbit_coupling": "Its shift is that of self-consistent two-component PBE0, in a triple-zeta basis with spin–orbit core potentials on heavy atoms. A light degenerate radical has its first-order lowering instead, and a free F, Cl or Br atom has its hydride's shift plus that lowering (an atom's from our DFT code's built-in PBE atom)."}, "check_against_measurements": "This kind of step is unchecked, as the check had no such case. On 16 measured enthalpies of reductive elimination (of H2, CH4, SiH4 or a halogen, mostly from groups 13 and 14), ωB97M-V is off by a mean of 11 kJ/mol (3.7%), and passes the marks that were set beforehand.", "check_of_the_search": "Of 139 random reactions that were searched again, with 2.5 times the effort and other random starts, 0 of 263 species and 2 of 32 saddles came out over 4 kJ/mol lower. The largest fall in a barrier was 41 kJ/mol (13%). The reaction enthalpies moved by a mean of 0.1 kJ/mol (0.04%). That leaves out 1 whose repeat hadn't ended.", "products_less_reactants": {"enthalpy_at_298_K_kJ_per_mol": {"ωB97M-V": 108.6, "PBE0-D3(BJ)": 117.0, "r²SCAN-D4": 113.1, "ωB97M(2)": 111.3, "CCSD(T)": 107.0, "ωB97M-V in PySCF": 107.7}, "agreement": "The 6 values agree on its sign. They span 10 kJ/mol, or 9% of ωB97M-V's.", "its_parts_kJ_per_mol": {"ωB97M-V electronic energy": 125.4, "spin–orbit shift": -0.2, "PBE0-D3(BJ) zero-point energy": -17.1, "heating to 298 K": 0.6}, "PBE0-D3(BJ)_entropy_at_298_K_J_per_mol_K": 178, "ωB97M-V_Gibbs_energy_at_1_bar_kJ_per_mol": {"298 K": 56, "500 K": 19, "700 K": -18}, "D3(BJ)_dispersion's_part_of_PBE0's_value_kJ_per_mol": 19.2}, "barrier": {"path": "One step, in the reactant's spin, in which a hydrogen moves from the ligand's β carbon to the centre, through a four-membered ring. No other mechanism was searched, and one may be faster.", "search": "It's the lowest found in 32 tries with the learned potential OrbMol-v2, refined in PBE0-D3(BJ). It was followed downhill to both sides in PBE0-D3(BJ) too.", "check_against_measurements": "This reaction counts as unchecked, as the check had too few cases like it. A check on 9 measured activation energies (of β-hydride elimination from alkyls of B, Al and Ga, and of the decay of SiH4, Si2H6 and GeH4) missed its marks, as only 5 gave a saddle in PBE0. With ωB97M-V added for such saddles, 9 of the same cases give one, and ωB97M-V is off by a mean of 10 kJ/mol (6.3%), and most on Si2H6, whose saddle lies under its products. Its changes between like molecules are 83% off, and too few are clear for a verdict.", "from_the_separate_reactants_to_the_saddle_without_tunnelling": {"enthalpy_at_298_K_kJ_per_mol": {"ωB97M-V": 254.2, "PBE0-D3(BJ)": 225.6, "r²SCAN-D4": 203.5, "ωB97M(2)": 248.8, "CCSD(T)": 236.1, "ωB97M-V in PySCF": 252.0}, "agreement": "The 6 values agree on its sign. They span 51 kJ/mol, or 20% of ωB97M-V's.", "its_parts_kJ_per_mol": {"ωB97M-V electronic energy": 270.4, "spin–orbit shift": -0.1, "PBE0-D3(BJ) zero-point energy": -15.2, "heating to 298 K": -0.9}, "PBE0-D3(BJ)_entropy_at_298_K_J_per_mol_K": 2, "ωB97M-V_Gibbs_energy_at_1_bar_kJ_per_mol": {"298 K": 254, "500 K": 253, "700 K": 253}, "D3(BJ)_dispersion's_part_of_PBE0's_value_kJ_per_mol": 1.8}, "saddle_in_PBE0-D3(BJ)": {"imaginary_wavenumber_cm⁻¹": 188, "breaking": [{"bond": "C–H", "length_Å": 1.269, "order": 0.6}, {"bond": "Sb–N", "length_Å": 2.726, "order": 0.41}], "forming": [{"bond": "Sb–H", "length_Å": 2.058, "order": 0.31}], "moving_hydrogen's_intrinsic_charge_e": 0.03, "centre's_intrinsic_charge_e": 0.99, "atoms_Å": "Sb 0.000 0.000 0.000; C 0.041 -1.779 -2.433; N 0.513 -1.592 -1.088; C 1.289 -2.689 -0.579; H 0.869 -1.993 -3.124; H -0.469 -0.885 -2.794; H -0.666 -2.619 -2.496; H 1.558 -2.524 0.465; H 0.746 -3.641 -0.637; H 2.220 -2.805 -1.151; C 1.843 0.942 -2.373; N 0.926 1.264 -1.317; C 0.596 2.662 -1.245; H 2.140 -0.104 -2.307; H 2.748 1.561 -2.306; H 1.407 1.113 -3.368; H 0.087 3.014 -2.154; H 1.492 3.283 -1.110; H -0.075 2.858 -0.402; C -2.417 -1.155 0.885; N -1.402 -1.710 1.594; C -1.237 -3.118 1.349; H -3.121 -1.825 0.369; H -2.927 -0.322 1.377; H -1.998 -0.484 -0.107; H -0.268 -3.461 1.713; H -2.001 -3.692 1.894; H -1.326 -3.406 0.288"}}, "rates": {"method": "Transition-state theory for this one path, with no tunnelling or recrossing. It's capped where the step or its reverse would outrun the collisions of hard spheres 5 Å across. It's the forward rate alone, in the high-pressure limit, so a small molecule at a reactor's pressure can be far slower, and a surface far faster. The rates aren't checked against measurements, and an error of 10 kJ/mol changes one 8-fold at 300 °C. The methods share their entropies, whose error can be tenfold too, and isn't in the spread.", "200 °C": {"log10_of_the_rate_per_s": {"ωB97M-V": -15.0, "PBE0-D3(BJ)": -11.8, "r²SCAN-D4": -9.4, "ωB97M(2)": -14.4, "CCSD(T)": -13.0}, "spread_across_methods_in_powers_of_ten": 5.6, "in_ωB97M-V": {"set_by": "the saddle", "ΔH_kJ_per_mol": 254, "log10_of_the_prefactor_of_exp(−ΔH/RT)_per_s": 13.0}}, "300 °C": {"log10_of_the_rate_per_s": {"ωB97M-V": -10.0, "PBE0-D3(BJ)": -7.4, "r²SCAN-D4": -5.4, "ωB97M(2)": -9.5, "CCSD(T)": -8.3}, "spread_across_methods_in_powers_of_ten": 4.6, "in_ωB97M-V": {"set_by": "the saddle", "ΔH_kJ_per_mol": 253, "log10_of_the_prefactor_of_exp(−ΔH/RT)_per_s": 13.1}}, "400 °C": {"log10_of_the_rate_per_s": {"ωB97M-V": -6.5, "PBE0-D3(BJ)": -4.3, "r²SCAN-D4": -2.5, "ωB97M(2)": -6.1, "CCSD(T)": -5.1}, "spread_across_methods_in_powers_of_ten": 3.9, "in_ωB97M-V": {"set_by": "the saddle", "ΔH_kJ_per_mol": 253, "log10_of_the_prefactor_of_exp(−ΔH/RT)_per_s": 13.2}}}, "species": [{"species": "Sb(NMe2)3", "name": "tris(dimethylamido)antimony", "formula": "C6H18N3Sb", "spin": "singlet", "starts_relaxed": {"by the learned potential": 32, "by DFT, until clearly higher": 2}, "in_PBE0-D3(BJ)": {"bonds_to_the_centre": [{"ligand": "NMe2", "count": 1, "distances_Å": {"Sb–N": 2.039}, "bond_order": 0.8, "relaxed_force_constant_N_per_m": 249, "ligand's_intrinsic_charge_e": -0.36}, {"ligand": "NMe2", "count": 2, "distances_Å": {"Sb–N": 2.022}, "bond_order": 0.83, "relaxed_force_constant_N_per_m": 249, "ligand's_intrinsic_charge_e": -0.37}], "angles_degrees": {"N–Sb–N": [91, 107]}, "centre's_charge_e": {"intrinsic": 1.1, "Bader": 1.61}, "dipole_moment_D": 0.26, "highest_filled_level_eV": -5.73, "orbital_gap_eV": 5.36, "zero_point_energy_kJ_per_mol": 644.0, "entropy_at_298_K_J_per_mol_K": 510, "strongest_harmonic_infrared_bands_[cm⁻¹,km/mol]": [[976, 341], [1248, 108], [2955, 380], [2966, 326], [3008, 233]], "atoms_Å": "Sb 0.000 0.000 0.000; C 0.678 -1.683 -2.363; N -0.071 -1.697 -1.128; C 0.074 -2.948 -0.421; H 1.750 -1.900 -2.224; H 0.587 -0.712 -2.852; H 0.282 -2.442 -3.048; H -0.466 -2.913 0.527; H -0.349 -3.765 -1.018; H 1.123 -3.210 -0.211; C -0.588 2.531 -1.469; N -0.751 1.102 -1.520; C -1.870 0.682 -2.322; H 0.261 2.800 -0.834; H -1.476 3.050 -1.076; H -0.391 2.938 -2.470; H -1.748 1.020 -3.360; H -2.827 1.086 -1.957; H -1.939 -0.406 -2.331; C -1.801 0.024 2.379; N -1.577 -0.613 1.108; C -2.766 -1.190 0.539; H -2.554 0.826 2.330; H -2.151 -0.703 3.124; H -0.875 0.463 2.761; H -2.535 -1.662 -0.416; H -3.176 -1.960 1.205; H -3.559 -0.445 0.373"}}, {"species": "SbH(NMe2)2", "name": "bis(dimethylamido)hydridoantimony", "formula": "C4H13N2Sb", "spin": "singlet", "starts_relaxed": {"by the learned potential": 32, "by DFT, until clearly higher": 2}, "in_PBE0-D3(BJ)": {"bonds_to_the_centre": [{"ligand": "H", "count": 1, "distances_Å": {"Sb–H": 1.715}, "bond_order": 0.93, "relaxed_force_constant_N_per_m": 220, "ligand's_intrinsic_charge_e": -0.14}, {"ligand": "NMe2", "count": 2, "distances_Å": {"Sb–N": 2.028}, "bond_order": 0.84, "relaxed_force_constant_N_per_m": 250, "ligand's_intrinsic_charge_e": -0.36}], "angles_degrees": {"H–Sb–N": [91], "N–Sb–N": [106]}, "centre's_charge_e": {"intrinsic": 0.85, "Bader": 1.43}, "dipole_moment_D": 0.72, "highest_filled_level_eV": -5.77, "orbital_gap_eV": 5.24, "zero_point_energy_kJ_per_mol": 447.7, "entropy_at_298_K_J_per_mol_K": 428, "strongest_harmonic_infrared_bands_[cm⁻¹,km/mol]": [[984, 117], [1939, 174], [2959, 154], [2968, 211], [3013, 232]], "atoms_Å": "Sb 0.000 0.000 0.000; H -1.417 -0.386 0.885; C -0.197 -3.038 0.168; N 0.682 -1.898 0.212; C 2.009 -2.199 -0.266; H -0.356 -3.421 -0.852; H 0.220 -3.861 0.763; H -1.173 -2.786 0.587; H 2.023 -2.555 -1.308; H 2.468 -2.982 0.350; H 2.650 -1.316 -0.207; C -2.128 -0.892 -1.993; N -1.057 0.034 -1.731; C -0.375 0.454 -2.930; H -2.857 -0.443 -2.680; H -1.783 -1.832 -2.453; H -2.651 -1.144 -1.070; H 0.075 -0.382 -3.488; H -1.074 0.958 -3.609; H 0.422 1.163 -2.693"}}, {"species": "MeN=CH2", "name": "N-methylmethanimine", "formula": "C2H5N", "smiles": "C=NC", "spin": "singlet"}], "run_times": ["search over shapes, conformers and spins, with the learned potential OrbMol-v2, 3 runs (8 to 28 atoms): 23 to 297 s each on 4 vCPUs (AMD EPYC).", "PBE0-D3(BJ) relaxations and vibrations, in our DFT code (28 atoms): 265 s on 16 vCPUs (AMD EPYC).", "single points in four functionals, with PBE0's charges and bond orders, in our DFT code, 2 runs (28 atoms): 185 to 287 s each on 16 vCPUs (AMD EPYC, Intel Xeon).", "PBE0-D3(BJ) relaxations and vibrations, in our DFT code (20 atoms): 196 s on 8 vCPUs (AMD EPYC).", "single points in four functionals, with PBE0's charges and bond orders, in our DFT code (20 atoms): 149 s on 8 vCPUs (AMD EPYC).", "PBE0-D3(BJ) relaxations and vibrations, in our DFT code (8 atoms): 34 s on 4 vCPUs (AMD EPYC).", "single points in four functionals, with PBE0's charges and bond orders, in our DFT code (8 atoms): 23 s on 4 vCPUs (AMD EPYC).", "PBE0 single points without and with spin–orbit coupling, in our DFT code, 3 runs (20 to 28 atoms): 15 to 39 s each on 8 vCPUs (AMD EPYC).", "CCSD(T) in a triple-zeta basis, and MP2 in a quadruple-zeta one, in our DFT code, 2 runs (28 atoms): 38 to 40 s each on one H200.", "CCSD(T) in a triple-zeta basis, and MP2 in a quadruple-zeta one, in our DFT code (20 atoms): 541 s on 16 vCPUs (AMD EPYC).", "PBE0 single points without and with spin–orbit coupling, in our DFT code (8 atoms): 4 s on 4 vCPUs (AMD EPYC).", "CCSD(T) in a triple-zeta basis, and MP2 in a quadruple-zeta one, in our DFT code (8 atoms): 6 s on 8 vCPUs (AMD EPYC).", "search for the saddle point, with the learned potential OrbMol-v2 (28 atoms): 826 s on 4 vCPUs (AMD EPYC).", "PBE0-D3(BJ) saddle search and vibrations, in our DFT code (28 atoms): 746 s on 16 vCPUs (AMD EPYC)."]}